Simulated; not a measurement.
{"formula": "HgSb2S4", "space_group": "C2/m", "property": "orbital make-up of the electronic states", "method": {"name": "r²SCAN+rVV10, with Löwdin's projections of the states", "program": "our DFT code", "known_error": "In our tests on 61 crystals, our DFT code and VASP agreed within 0.05 eV on a centre and 1 point on a share nine times in ten, but another choice of orbitals often changes a share by 10 to 60% of itself, and typically moves a centre by 0.1 eV, or by 0.3 for an early metal's d and 0.7 for a metal's p."}, "notes": ["Our DFT code projects the states on free atoms' orbitals, made orthogonal by Löwdin's method, and our own script averages over energy, so counts and shares are approximate.", "A shell's centre is the mean energy of the middle 80% of its filled states, over all its element's atoms, and its marks are the means around their 10% and 90% points. Its count includes its share of the bonds, so a formally empty shell has one too.", "Energies are from the valence-band top, and states are counted down to −17 eV. A shell may have gaps between its marks, so its centre is a mean and needn't be a level. Weight in a distant band can pull a mark far out, and the centre too.", "The shares of the highest filled and the lowest empty state are means over any states that are degenerate with them. Those within 0.3 eV can differ, since a flatter band nearby can outweigh that state.", "The rest of the states lies in shells that aren't named, such as most elements' outer s, or in no orbital, as between the atoms. Most metals' empty p shells aren't projected on, so their neighbours' counts and shares take in part of that weight.", "These states are calculated without spin–orbit coupling, which would split Hg 5d and Sb 5p.", "The remaining notes are on the crystal's structure and ground state.", "The gap in r²SCAN+rVV10 is typically 20 to 30% too narrow, by our tests."], "structure": {"cell": {"a": 14.534, "b": 3.938, "c": 13.705, "beta": 116.98}, "sites": [["Hg", "2a", 0, 0, 0], ["Hg", "2c", 0, 0, 0.5], ["Sb", "4i", 0.2315, 0, 0.3698], ["Sb", "4i", 0.3462, 0, 0.1307], ["S", "4i", 0.0115, 0, 0.8332], ["S", "4i", 0.1543, 0, 0.6645], ["S", "4i", 0.3071, 0, 0.9354], ["S", "4i", 0.3624, 0, 0.565]], "relaxed_in": "r²SCAN+rVV10", "starting_structure": "a calculated one from the Open Quantum Materials Database"}, "values": {"filled_shells": {"Hg 5d": {"electrons_per_atom": 9.9, "centre_eV": -6.69, "lower_mark_eV": -7.3, "upper_mark_eV": -5.7}, "Sb 5s": {"electrons_per_atom": 1.9, "centre_eV": -7.92, "lower_mark_eV": -12.9, "upper_mark_eV": -0.8}, "Sb 5p": {"electrons_per_atom": 2.3, "centre_eV": null, "lower_mark_eV": null, "upper_mark_eV": -1.5}, "S 3p": {"electrons_per_atom": 4.7, "centre_eV": -2.59, "lower_mark_eV": -6.1, "upper_mark_eV": -0.6}}, "shares_within_0.3_eV_of_the_valence_band_top_percent": {"S 3p": 72, "Sb 5s": 16, "Sb 5p": 7, "Hg 5d": 2, "the rest": 4}, "shares_within_0.3_eV_of_the_conduction_band_bottom_percent": {"Sb 5p": 46, "S 3p": 27, "Sb 5s": 4, "Hg 5d": 1, "the rest": 21}, "shares_of_the_highest_filled_state_percent": {"S 3p": 71, "Sb 5s": 12, "Sb 5p": 7, "Hg 5d": 3, "the rest": 7}, "shares_of_the_lowest_empty_state_percent": {"Sb 5p": 47, "S 3p": 25, "Sb 5s": 5, "Hg 5d": 1, "the rest": 21}}, "ground_state": {"method": "r²SCAN+rVV10", "program": "our DFT code", "energy_above_hull_meV_per_atom": 2, "magnetic_order": "none"}, "notes_on_the_results": {"notes": ["Part of Sb 5p lies far down, among the s bands, which pull its lower mark down to −12.3 eV, and can pull its centre too, which comes out at −4.35 eV, so neither is given as a value."]}, "run_times": {"this_property": ["Our DFT code, r²SCAN+rVV10 single point with density of states (14 atoms, 7×7×7 k-mesh, 15×15×15 k-mesh for the density of states): 94 s on 16 vCPUs (AMD EPYC)."]}}